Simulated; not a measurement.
{"formula": "Na5PbO5", "space_group": "C2/m", "property": "Bader charges", "method": {"name": "r²SCAN, with Bader's analysis of the density", "program": "our DFT code", "known_error": "In our tests on over 100 crystals, our DFT code's and VASP's mean charges of an element differed by 0.01 e in the median, and by about 0.3 e at most, in perchlorates, where our DFT code's match a calculation with all the electrons."}, "notes": ["A Bader charge is not an oxidation state: in a salt it's usually smaller, and in an alloy it also counts how the atoms share the space.", "Our own script averages the atoms' charges, and gives any maximum of the density on a bond between two like atoms of a non-metal or metalloid to those atoms.", "Electrons between the atoms, as in an electride, count as an atom's unless the density has a maximum there.", "The values leave out spin–orbit coupling.", "The remaining notes are on the crystal's structure and ground state.", "r²SCAN can give a metal moments that are too large, or that the real one lacks, and can choose the wrong order."], "caution": "The crystal's structure or ground state is in some doubt; see the notes after the results.", "values": {"mean_charges_e": {"Na": 0.85, "Pb": 2.02, "O": -1.26}, "mean_basin_volumes_Å3": {"Na": 8.9, "Pb": 14.3, "O": 18.2}}, "structure": {"cell": {"a": 10.779, "b": 4.591, "c": 6.513, "beta": 108.49}, "sites": [["Na", "2a", 0, 0, 0], ["Na", "4i", 0.3074, 0, 0.1778], ["Na", "4i", 0.3224, 0, 0.6428], ["Pb", "2c", 0, 0, 0.5], ["O", "2d", 0, 0.5, 0.5], ["O", "4i", 0.1406, 0, 0.3353], ["O", "4i", 0.1539, 0, 0.8129]], "relaxed_in": "r²SCAN", "starting_structure": "a calculated one from the Alexandria database"}, "ground_state": {"method": "r²SCAN", "program": "our DFT code", "energy_above_hull_meV_per_atom": 70, "magnetic_order": "ferromagnetic"}, "notes_on_the_results": {"notes": ["The basins leave out 2% of the cell, where the density is under 0.001 electrons per bohr³.", "The remaining notes are on the crystal's structure and ground state.", "The ground state's Fermi level lies about 0.3 eV below a gap of about 1.5 eV, with 1 hole between them for every 11 atoms. The crystal's carriers and moments are those of holes in its anions' p bands. A functional without exact exchange spreads such holes too far, and so can a hybrid on the same symmetric structure. A real crystal would probably trap them, on single anions or in bonds between two, and not be a magnetic metal."]}, "run_times": {"this_property": ["Our DFT code, r²SCAN single point with Bader charges (11 atoms, 768 k-points, spin-polarised): 62 s on 16 vCPUs (Intel Xeon)."]}}